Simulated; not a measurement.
{"formula": "InIBr", "space_group": "C2", "property": "Bader charges", "method": {"name": "r²SCAN+rVV10, with Bader's analysis of the density", "program": "our DFT code", "known_error": "In our tests on over 100 crystals, our DFT code's and VASP's mean charges of an element differed by 0.01 e in the median, and by about 0.3 e at most, in perchlorates, where our DFT code's match a calculation with all the electrons."}, "notes": ["Sites are numbered by element in the order of the structure's list, and are given only where an element's atoms differ by 0.05 e or more.", "A Bader charge is not an oxidation state: in a salt it's usually smaller, and in an alloy it also counts how the atoms share the space.", "Our own script averages the atoms' charges, and gives any maximum of the density on a bond between two like atoms of a non-metal or metalloid to those atoms.", "The values leave out spin–orbit coupling.", "The remaining notes are on the crystal's structure and ground state.", "The gap of a halide in r²SCAN+rVV10 is typically 25 to 35% too narrow, by our tests."], "values": {"mean_charges_e": {"In": 1.01, "I": -0.43, "Br": -0.58}, "charges_of_unlike_sites_e": {"In1": 0.73, "In2": 1.29}, "mean_basin_volumes_Å3": {"In": 25.4, "I": 49.9, "Br": 39.7}}, "structure": {"cell": {"a": 10.109, "b": 8.607, "c": 7.113, "beta": 129.55}, "sites": [["In", "2a", 0, 0, 0], ["In", "2a", 0, 0.494, 0], ["I", "4c", 0.1855, 0.3218, 0.4153], ["Br", "4c", 0.1878, 0.6728, 0.9735]], "relaxed_in": "r²SCAN+rVV10", "starting_structure": "a calculated one from the Alexandria database"}, "ground_state": {"method": "r²SCAN+rVV10", "program": "our DFT code", "energy_above_hull_meV_per_atom": 41, "magnetic_order": "none"}, "notes_on_the_results": {"notes": ["The basins leave out 4% of the cell, where the density is under 0.001 electrons per bohr³."]}, "run_times": {"this_property": ["Our DFT code, r²SCAN+rVV10 single point with Bader charges (6 atoms, 180 k-points): 45 s on 4 vCPUs (Intel Xeon)."]}}